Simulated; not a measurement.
{"formula": "HfTi2Fe9", "space_group": "R-3m", "property": "electric field gradients and quadrupole couplings", "method": {"name": "r²SCAN", "program": "dft", "known_error": "In our tests on 74 crystals, none a known magnet or with a U, 83 quadrupole couplings lay typically 10% from the measured ones, but small ones can be far off, and in four salts with nearly degenerate d orbitals Fe's Mössbauer splittings were mostly 1.6 to 3 times too large."}, "notes": ["The gradients are for atoms at rest. Vzz is the tensor's principal value of largest size. A coupling is the size of eQVzz/h, for the isotope's tabulated quadrupole moment Q (Stone, IAEA, INDC(NDS)-0833, 2021). A site's number counts its element's sites in the structure's order.", "Spin–orbit coupling is left out, which can move the gradients at and beside Hf. In our tests it moved some heavy elements' by next to nothing, and Bi's in Bi₂Se₃ by over half.", "At Hf, Fe1, Fe2 and Fe3, a coarser mesh of k-points may change the gradient by up to a quarter, or by 0.04 × 10²¹ V/m² where it is small.", "The gradients are those of the magnetic state, whose order, uneven filling of the orbitals or slight distortion can give a site a gradient or an asymmetry that the structure's symmetry forbids. Where it makes a site's atoms differ, the largest is given. An NQR line leaves out the hyperfine field of that order, which would split it.", "The remaining notes are on the crystal's structure and ground state.", "r²SCAN puts the magnetic metals Cr, Fe and Co too low in energy beside many of their compounds, so one that has been made can seem unstable, most of all where that element is among its competing phases.", "r²SCAN can give a metal moments that are too large, or that the real one lacks, and can choose the wrong order."], "values": {"sites": {"Hf": {"Vzz_1e21_V_per_m2": 19.7, "asymmetry": 0.0, "isotope": "177Hf", "quadrupole_coupling_size_MHz": 1604, "highest_NQR_line_MHz": 344}, "Ti": {"Vzz_1e21_V_per_m2": 0.31, "asymmetry": 0.0, "Vzz_axis": "along c", "isotope": "49Ti", "quadrupole_coupling_size_MHz": 1.82, "highest_NQR_line_MHz": 0.391}, "Fe1": {"Vzz_1e21_V_per_m2": -6.99, "asymmetry": 0.0}, "Fe2": {"Vzz_1e21_V_per_m2": -5.94, "asymmetry": 0.0}, "Fe3": {"Vzz_1e21_V_per_m2": -5.99, "asymmetry": 0.59}}}, "structure": {"cell": {"a": 4.859, "c": 23.567}, "sites": [["Hf", "3a", 0, 0, 0], ["Ti", "6c", 0, 0, 0.1436], ["Fe", "3b", 0, 0, 0.5], ["Fe", "6c", 0, 0, 0.3331], ["Fe", "18h", 0.1653, 0.8347, 0.2484]], "relaxed_in": "r²SCAN", "starting_structure": "a calculated one from the Alexandria database"}, "ground_state": {"method": "r²SCAN", "program": "dft", "energy_above_hull_meV_per_atom": 35, "magnetic_order": "ferrimagnetic"}, "run_times": {"this_property": ["r²SCAN single point with electric field gradients, 2 runs (12 atoms, spin-polarised): 81 s (500 k-points) and 3.8 min (1,323 k-points) on 16 vCPUs (Intel Xeon)."]}}